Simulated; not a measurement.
{"formula": "GaAlN2", "space_group": "Pmc2_1", "property": "vacancy", "of": {"defect": "Ga vacancy", "charge": 0}, "method": {"name": "r²SCAN supercell, relaxed in a fixed cell", "program": "dft", "known_error": "In 25 pure metals the vacancy's energy was 0.3 eV from the measured one on average and up to 1.1 eV off, and five vacancies other than O's in compounds with a gap were 0.2 to 1.1 eV too low; no alloy or metallic compound was checked, and of magnetic compounds only two oxides, whose O vacancies were 0.3 and 0.9 eV too high."}, "notes": ["It is in a supercell of 96 atoms that repeats every 10.9 Å.", "In the compound the chemical potential of Ga is at most its element's, and wherever it is lower, the vacancy costs less by as much.", "Only the neutral defect was calculated, though in a crystal with a gap a charged one may cost less.", "The remaining notes are on the crystal's structure and ground state.", "The gap in r²SCAN is typically 20 to 30% too narrow, by our tests."], "caution": "Some of these results are doubtful; see the notes after them.", "structure": {"cell": {"a": 3.145, "b": 5.438, "c": 5.093}, "sites": [["Ga", "2a", 0, 0.1683, 0], ["Al", "2b", 0.5, 0.3342, 0.4995], ["N", "2a", 0, 0.1734, 0.385], ["N", "2b", 0.5, 0.3404, 0.8712]], "relaxed_in": "r²SCAN", "starting_structure": "an ordered model of a disordered alloy, made by putting other elements into a structure from the Materials Project or the Crystallography Open Database and relaxing it with the learned potential PET-OMat"}, "values": {"formation_energy_with_its_atom_put_in_its_element_eV": 7.52, "the_same_with_no_atom_moved_eV": 8.06, "element_as": "α-Ga (space group Cmce)", "change_of_net_moment_muB": 3.0}, "ground_state": {"method": "r²SCAN", "program": "dft", "energy_above_hull_meV_per_atom": 3, "magnetic_order": "none"}, "notes_on_the_results": {"notes": ["Relaxing moves the nearest atoms: 4 N by 0.17 Å outwards on average.", "The crystal's gap in r²SCAN is 3.56 eV, and the vacancy leaves 3.0 empty states in it, about 1.3 eV above the valence band. Its filled levels lie up to about 0.3 eV above the valence band.", "Many real oxides, nitrides and halides trap a hole on one or two anions beside a cation's vacancy, and a functional without exact exchange tends to spread it. So such a vacancy's empty levels may lie much deeper in the gap, and nothing here shows that it is a shallow acceptor.", "A learned potential (PET-OMat) gave DFT its first guess, and found no other low minimum by pushing the atoms around this vacancy. Four further starting structures for DFT had a new bond between two of the vacancy's anions. Those gave no clearly lower form. Also relaxed: the same site from a starting structure with bonded anions, 2.18 eV higher (its largest move is N's 0.94 Å, its shortest new contact is N–N at 1.40 Å and its highest filled level lies about 1.2 eV above the valence band); the same site from a starting structure with bonded anions, 2.59 eV higher (its largest move is N's 0.99 Å, its shortest new contact is N–N at 1.38 Å and its highest filled level lies about 1.2 eV above the valence band)."]}, "run_times": {"this_property": ["The learned potential PET-OMat, relaxations of a supercell with a vacancy (95 atoms, 1 defect position): 55 s on 16 vCPUs (AMD EPYC).", "r²SCAN relaxation in a fixed cell, 11 runs (9 k-points): from 23 s (96 atoms, 4 steps) to 94 s (95 atoms, spin-polarised, 5 steps) on 16 vCPUs (AMD EPYC), summing to 12 min.", "r²SCAN single point, 15 runs (95 atoms, spin-polarised): from 29 s (9 k-points) to 85 s (3×3×3 k-mesh) on 16 vCPUs (AMD EPYC), summing to 13 min.", "r²SCAN single point, 2 runs (8 atoms): 5 s (108 k-points) and 9 s (324 k-points) on 4 vCPUs (AMD EPYC).", "Together these used 6.8 vCPU-hours.", "Its runs, timed or not, include those on the perfect crystal, but not any shared ones behind its element's energy."]}}